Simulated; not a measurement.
{"formula": "NbMo2Se2S4", "space_group": "R3m", "property": "magnetic moments under pressure", "method": {"name": "r²SCAN+rVV10, from cells of slightly less and more volume with the shape and atoms relaxed, at 0 K", "program": "dft", "known_error": "In our tests of r²SCAN on three strongly magnetic metals, the net moment's fall with pressure was within 12% of the measured one in two of them, but three times too small in YFe₂, and in 29 crystals whose d ln m/d ln V was 1 or more, another meta-GGA found no magnetic order in half, and typically differed by a factor of two in the rest."}, "notes": ["Its molecules, chains or layers are only weakly bound to one another, so the modulus, and any slope per GPa, is rough."], "caution": "The crystal's structure or ground state is in some doubt; see the notes after the results.", "structure": {"cell": {"a": 3.267, "c": 56.608}, "sites": [["Nb", "3a", 0, 0, 0], ["Mo", "3a", 0, 0, 0.2204], ["Mo", "3a", 0, 0, 0.7786], ["Se", "3a", 0, 0, 0.3026], ["Se", "3a", 0, 0, 0.364], ["S", "3a", 0, 0, 0.085], ["S", "3a", 0, 0, 0.1389], ["S", "3a", 0, 0, 0.8601], ["S", "3a", 0, 0, 0.914]], "relaxed_in": "r²SCAN+rVV10", "starting_structure": "a calculated one from the Alexandria database"}, "values": {"log_moment_slope_with_log_volume": 0.99, "hydrostatic_bulk_modulus_GPa": 39.9}, "ground_state": {"method": "r²SCAN+rVV10", "program": "dft", "energy_above_hull_meV_per_atom": 53, "magnetic_order": "antiferromagnetic"}, "notes_on_the_results": {"notes": ["With 2% less and more volume (steps of 0.02 in ln V), and the shape and atoms relaxed, in the same magnetic order, the pressure changes by +0.90 and −0.70 GPa, which is a bulk modulus of 39.9 GPa. Each 1% of volume changes a by 0.12% and c by 0.75%.", "The integral of the spin density's size, which is 0.08 μB per atom, changes by −2.14% when squeezed and by +1.82% when stretched, so d ln m/d ln V is 0.99.", "The remaining notes are on the crystal's structure and ground state.", "The crystal's relaxation began in space group P3m1 with 9 atoms in the primitive cell, and didn't keep that symmetry.", "DFT often gives a metal weak moments that the real one lacks, so this one's may not be real.", "Against the structure on which the magnetic orders were first compared, the lowest one's relaxation strains the crystal by up to 5.3% and shifts atoms by up to 0.81 Å.", "The ground state's bands, in r²SCAN+rVV10, touch or overlap only slightly, and that functional can close a real gap."]}, "run_times": {"this_property": ["r²SCAN+rVV10 relaxation in a fixed cell, 9 runs (36 atoms, 132 k-points, spin-polarised): from 58 s (1 step) to 9.3 min (5 steps) on 16 vCPUs, summing to 35 min."]}}